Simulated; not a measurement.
{"property": "capture of carriers at a defect's level", "host": "zinc-blende GaP", "formula": "GaP", "space_group": "F-43m", "defect": "Os on a site of Ga", "symbol": "Os_Ga", "level": "(-1/-2)", "series": ["Capture at the levels of Os_Ga in zinc-blende GaP", "Capture at the (-1/-2) level of Os_Ga in zinc-blende GaP, alone and with a neighbouring defect", "Capture at the (-1/-2) level of defects on a site of Ga in zinc-blende GaP", "Capture at the (-1/-2) level of Os on a cation's site, in several hosts"], "method": "Every value is calculated by DFT, and not measured, in our plane-wave PAW DFT code. Each is under its method's name: the screened hybrid HSE06; DD-r²SCAN, which is r²SCAN with a share of 1/ε∞ = 0.107 of unscreened exact exchange; the middle-range hybrid HISS; or plain r²SCAN, whose gap is too narrow. The cell has 216 sites, on r²SCAN's lattice, with one mean-value k-point and smooth cutoffs centred on 330 eV (HSE06 and HISS) and 540 eV (DD-r²SCAN and r²SCAN). Each charge's start came from a search of many sites, shapes and spins in r²SCAN and HSE06. HSE06 relaxed those starts. To find two states that a downhill path joins, one charge's structure is then given the other charge and relaxed. Each method relaxed both states at those spins, and followed each along the line through the minima, with closed shells kept unpolarised. Lower electronic states were searched for at both minima's structures, and not at the other points. The points take a looser SCF tolerance than the default, which moved a test's energy by under 0.2 meV. Where the carrier leaves its orbital on the defect, the difference of the two curves is extended as a straight line. Levels have Kumagai and Oba's correction (Phys. Rev. B 89, 195205), and count from that method's own band edges. The ions beyond the cell are added, as a second vibration that a point charge displaces, to the relaxation energies, Huang–Rhys factors, light, barriers and cross-sections. Cross-sections follow Alkauskas, Yan and Van de Walle (Phys. Rev. B 90, 075202), on each method's anharmonic curves. All take HSE06's electron–phonon coupling with the bands within 26 meV of the edge, uncorrected for the cell's charge, and a point charge's Sommerfeld factor at HSE06's harmonic mean mass. That analysis is by our own code. There is no spin–orbit coupling, dispersion term, vibrational entropy or narrowing of the gap by vibrations.", "lab_check": {"result": "This kind missed most of the marks that were set before it was compared with measurements. Only its levels passed. The figures are HSE06's, mostly for Si, Ge and GaN, and no gate oxide or silicon nitride was checked.", "levels": "Passed in HSE06 and DD-r²SCAN, and missed in the other two. 55 of 57 were found, and missed by 0.13 eV on average (10% of the gap), and by up to 0.67. DD-r²SCAN's missed by 0.13, HISS's by 0.18 and r²SCAN's by 0.28. Differences within a host missed by 0.14 eV, which is 90% of their mean size, though those over 0.2 eV had the right sign in 93% of pairs. The only three in oxides (Ga₂O₃ and ZnO) were all about 0.4 eV too shallow (34 to 71% of their depth). HSE06's gaps of GaN and AlN are 8% too narrow, and the other hybrids' 5 to 16% too wide. Oxides' gaps may be further off.", "relaxation_energies": "Missed. 20 were too large by 0.17 eV on average (53% of the measured mean), as an offset and not a factor, and the other hybrids' were larger still. In GaN about 0.07 eV of that comes from how the measured ones are defined. Changes within a host were good to 28%, and those over 0.1 eV had the right sign in 96% of pairs. Ten phonon energies were 37% too low, largely as they leave out the ions beyond the cell.", "light": "Missed. All 16 energies were too low, by 0.45 eV on average (17%; DD-r²SCAN's missed by 12% and HISS's by 11%) and by up to 1.3 in ZnO, though changes over 0.2 eV within a host all had the right sign. Ten widths in GaN were within 11% on average, but their order was unreliable.", "cross_sections": "Missed badly. 30 of 44 got a value. The 16 that release under three times their relaxation energy were off by a median factor of 10, and by up to 10⁵. The other 14 were off by a median factor of about 6,000, and by up to 10¹⁰ or more, nearly all too low, as were all 7 at attractive centres.", "barriers": "Missed. The cross-sections' own had a value for only 11, which missed by 0.02 eV on average, or as much as their size. Of the 16 classical barriers on the curves, 8 were under 0.1 eV, and the rest were 0.12 to 2.3 eV. So a high barrier or a small cross-section here doesn't show that the real capture is slow."}, "known_error": "A random sample, of 69 levels of 25 defects, was repeated in HSE06 in a cell about twice as large, at one k-point. In gaps over 2 eV the levels moved by 0.3% of the gap on average, the relaxation energies by 1.5% of their mean and the barriers by 5% of theirs. In narrower gaps those were 1.3%, 7% and 27%, the last mostly in a few cases. Cross-sections typically moved under twofold, but at worst by over 10⁵ (in Ge). By the later, fuller set of those repeats, about one in nine distances between the minima, and one in seven Huang–Rhys factors, moved by 10% or more. Searching 26 crossings in all coordinates changed their barriers by about 20% of their mean, and lowered 5 by over 0.1 eV. In a small cell, VASP's HSE06 repeated 172 sums of the two relaxation energies to 0.3% of their mean in the wider gaps, and to 0.5% in the narrower. In one more it ended in another electronic state, and was 55% higher. A barrier that rests on an extended curve is rough. Searching 47 defects again, with three times the random moves, found a state that was over 0.1 eV lower at 5 of their 154 stable charges (3%), all in oxides.", "definitions": "Q is the mass-weighted distance along the straight line from the higher charge's minimum (x = 0) to the lower's (x = 1). A charge's relaxation energy is its energy at the other's structure above its own minimum. Its phonon energy is from the cell's curvature along Q about that minimum, and its Huang–Rhys factor counts the phonons in its relaxation. A barrier on the curves is the least classical energy at which the two states meet, with the carrier at its band's edge. Tunnelling or a crossing off the line can make a real activation energy far lower, and a repulsive centre's field adds to it. Marcus's is (released − λ)²/4λ, for the mean relaxation energy λ, where the two are within twofold. A capture is inverted if it releases more than the final charge's relaxation energy. Light's energies are vertical ones, between the level and that band's edge. They're given where they lie in the gap and both charges keep the carrier on the defect, and don't show that it glows. A width is at half height, for a Gaussian. It takes one vibration along the line for all those in the cell, and so is narrower than they would give wherever soft and stiff ones both take part. A cross-section is for direct capture by many phonons alone, into one final structure, and is the coefficient over √(3kT/m), with the density-of-states mass. It leaves out capture through excited or hydrogen-like states, other vibrations, Auger capture and light, so a real one can be far larger. The carrier is taken to be in its band, though many oxides trap holes by themselves. A host's atom between the sites, with an empty site beside it, has sometimes just swung aside by about 1 Å, with its bonds whole. A small v is a vacancy.", "notes_with_values_in_HSE06_unless_they_name_another_method": ["Some of these results are doubtful; see the notes after them."], "band_gap_eV": {"HSE06": 2.26, "DD-r²SCAN": 2.35, "HISS": 2.54, "r²SCAN": 1.85}, "level_above_valence_band_eV": {"HSE06": 1.97, "DD-r²SCAN": 1.98, "HISS": 2.2, "r²SCAN": 1.69}, "distance_between_the_minima_u½Å": {"HSE06": 1.89, "DD-r²SCAN": 1.81, "HISS": 1.87, "r²SCAN": 1.76}, "longest_move_of_an_atom_Å": {"HSE06": 0.1, "DD-r²SCAN": 0.09, "HISS": 0.1, "r²SCAN": 0.09}, "part_of_each_relaxation_energy_from_ions_beyond_the_cell_eV": 0.02, "states": [{"charge": -1, "net_spin_μB": 2, "structure_in_HSE06": "One Os lies on a 4-fold site of Ga, with 4 P at 2.26 to 2.30 Å.", "relaxation_energy_eV": {"HSE06": 0.16, "DD-r²SCAN": 0.16, "HISS": 0.17, "r²SCAN": 0.15}, "phonon_energy_meV": {"HSE06": 18, "DD-r²SCAN": 19, "HISS": 19, "r²SCAN": 18}, "Huang_Rhys_factor": {"HSE06": 8.2, "DD-r²SCAN": 7.8, "HISS": 8.4, "r²SCAN": 7.2}}, {"charge": -2, "net_spin_μB": 3, "structure_in_HSE06": "One Os lies on a 4-fold site of Ga, with 4 P at 2.29 Å.", "relaxation_energy_eV": {"HSE06": 0.15, "DD-r²SCAN": 0.15, "HISS": 0.16, "r²SCAN": 0.14}, "phonon_energy_meV": {"HSE06": 17, "DD-r²SCAN": 18, "HISS": 18, "r²SCAN": 18}, "Huang_Rhys_factor": {"HSE06": 7.8, "DD-r²SCAN": 7.5, "HISS": 8.0, "r²SCAN": 6.9}}], "electron_capture": {"reaction": "Os_Ga(-1) + e⁻ → Os_Ga(-2)", "centre": "repulsive", "energy_released_eV": {"HSE06": 0.29, "DD-r²SCAN": 0.38, "HISS": 0.35, "r²SCAN": 0.16}, "barrier_on_the_curves_eV": {"HSE06": 0.04, "HISS": 0.06, "r²SCAN": 0.0}, "Marcus's_barrier_eV": {"HSE06": 0.03, "DD-r²SCAN": 0.08, "HISS": 0.05, "r²SCAN": 0.0}, "emitted_light_eV": {"HSE06": 0.14, "DD-r²SCAN": 0.23, "HISS": 0.18}, "its_width_at_0_K_eV": {"DD-r²SCAN": 0.14, "HISS": 0.14}, "absorbed_light_that_frees_the_carrier_eV": {"HSE06": 0.45, "DD-r²SCAN": 0.54, "HISS": 0.52, "r²SCAN": 0.3}, "direct_multiphonon_cross_section_at_300_K_cm²": {"HSE06": 5.2e-17, "DD-r²SCAN": 9.5e-18, "HISS": 2.7e-17, "r²SCAN": 9.7e-17}, "its_range_among_the_hybrids_in_decades": 0.7, "in_HSE06": {"coupling_eV_per_u½Å": 0.0097, "coupling_taken_at": "Os_Ga(-2)", "Sommerfeld_factor_at_300_K": 0.027, "coefficient_at_300_K_cm³_per_s": 9.8e-10, "cross_section_cm²": {"150 K": 1.1e-17, "450 K": 1e-16}, "its_activation_energy_near_300_K_eV": 0.05}}, "hole_capture": {"reaction": "Os_Ga(-2) + h⁺ → Os_Ga(-1)", "centre": "attractive", "energy_released_eV": {"HSE06": 1.97, "DD-r²SCAN": 1.98, "HISS": 2.2, "r²SCAN": 1.69}, "barrier_rests_on_an_extended_curve_in": "HSE06, DD-r²SCAN, HISS and r²SCAN", "barrier_on_the_curves_eV": {"HSE06": "over 2.5", "DD-r²SCAN": "over 2.5", "HISS": "over 2.5", "r²SCAN": "over 2.5"}, "Marcus's_barrier_eV": {"HSE06": "over 2.5", "DD-r²SCAN": "over 2.5", "HISS": "over 2.5", "r²SCAN": "over 2.5"}, "emitted_light_eV": {"HSE06": 1.81, "DD-r²SCAN": 1.82, "HISS": 2.02, "r²SCAN": 1.54}, "its_width_at_0_K_eV": {"HSE06": 0.14, "DD-r²SCAN": 0.14, "HISS": 0.15, "r²SCAN": 0.14}, "absorbed_light_that_frees_the_carrier_eV": {"HSE06": 2.12, "DD-r²SCAN": 2.13, "HISS": 2.36, "r²SCAN": 1.83}, "doubts_on_the_cross_section": "In HSE06 the capture releases over three times its relaxation energy, where one vibration gives far too little, and other routes usually take over. An attractive centre often captures much faster through its hydrogen-like states.", "direct_multiphonon_cross_section_at_300_K_cm²": {"HSE06": "under 1e-24", "DD-r²SCAN": "under 1e-24", "HISS": "under 1e-24", "r²SCAN": "under 1e-24"}, "in_HSE06": {"coupling_eV_per_u½Å": 0.0096, "coupling_taken_at": "Os_Ga(-1)", "Sommerfeld_factor_at_300_K": 14.0}}, "agreement_between_methods": {"the_level_lies": {"in the gap's upper half": "HSE06, DD-r²SCAN, HISS and r²SCAN"}, "the_lower_barrier_on_the_curves_is": {"the electron's": "HSE06, DD-r²SCAN, HISS and r²SCAN"}, "the_electron's_capture_is": {"inverted": "HSE06, DD-r²SCAN, HISS and r²SCAN"}, "the_hole's_capture_is": {"inverted": "HSE06, DD-r²SCAN, HISS and r²SCAN"}, "range_of_λ_among_the_hybrids_as_percent_of_its_mean": 8}, "atoms_in_HSE06": {"orbital_that_takes_the_carrier": "By Löwdin's projections at x = 0.5 and one k-point, which can make like atoms differ, it has 38% on Os1 (mostly d) and 17% on P1 (mostly p), and 4% on the half of the atoms that is furthest from the defect.", "bonds_and_near_distances_that_change_most_Å_from_-1_to_-2": ["Ga1–P2 2.375 → 2.333", "Ga2–P3 2.375 → 2.333", "Ga4–P1 2.372 → 2.333", "Ga5–P1 2.371 → 2.333", "Ga3–P4 2.364 → 2.333", "Ga6–P1 2.363 → 2.332"], "columns": "atom | place at x = 0, in Å from the defect's middle | move to x = 1, in Å | moments at x = 0 and 1, in μB | Bader charges likewise", "nearest_atoms": ["Os1 | 0.00 0.00 0.00 | -0.04 -0.04 0.04 | 0.94 1.40 | 0.04 -0.04", "P1 | -1.29 -1.32 1.32 | -0.07 -0.05 0.05 | 0.06 0.14 | -0.66 -0.77", "P2 | 1.26 -1.42 -1.27 | 0.02 0.06 -0.01 | 0.11 0.14 | -0.77 -0.77", "P3 | 1.26 1.27 1.42 | 0.02 0.01 -0.06 | 0.11 0.14 | -0.77 -0.77", "P4 | -1.41 1.28 -1.28 | 0.05 -0.01 0.01 | 0.12 0.14 | -0.78 -0.77", "Ga1 | 2.65 -0.07 -2.65 | 0.01 -0.01 -0.01 | 0.01 0.04 | 0.94 0.94", "Ga2 | 2.65 2.65 0.07 | 0.01 0.01 0.01 | 0.01 0.04 | 0.94 0.94", "Ga3 | -0.07 2.66 -2.66 | -0.01 -0.01 0.01 | 0.01 0.04 | 0.95 0.94", "Ga4 | -2.71 -0.04 2.72 | -0.02 -0.03 0.02 | 0.02 0.04 | 0.94 0.94", "Ga5 | -2.71 -2.73 0.04 | -0.02 -0.02 0.03 | 0.02 0.04 | 0.94 0.94", "Ga6 | -0.04 -2.73 2.73 | -0.04 -0.01 0.01 | 0.03 0.04 | 0.94 0.94"]}, "curves_in_HSE06": {"columns": "x | Q in u½Å | the cell's energy in eV above its own minimum, of Os_Ga(-1) | of Os_Ga(-2). Brackets mark a point that the curve leaves out, as one charge's electrons are changing their state there or before it, and a dash one that wasn't obtained.", "points": ["-4.42 | -8.35 | 2.581 | –", "-3.21 | -6.05 | 1.390 | (2.017)", "-2.09 | -3.94 | 0.596 | 1.134", "-1.01 | -1.90 | 0.140 | 0.499", "0.00 | 0.00 | 0.000 | 0.127", "0.25 | 0.47 | 0.009 | 0.072", "0.50 | 0.94 | 0.035 | 0.032", "0.75 | 1.42 | 0.078 | 0.008", "1.00 | 1.89 | 0.138 | 0.000", "2.04 | 3.85 | (0.311) | 0.143", "3.12 | 5.89 | – | 0.604", "4.22 | 7.96 | – | 1.400", "5.38 | 10.16 | – | 2.595"]}, "host_crystal": {"primitive_cell_Å": ["2.7260 -2.7260 0.0000", "-2.7260 0.0000 -2.7260", "2.7260 2.7260 0.0000"], "supercell_matrix": [[-3, -6, -3], [-3, 0, 3], [-3, 0, -3]], "nearest_image_Å": 16.4, "means_over_directions_in_r²SCAN": {"optical_permittivity": 9.38, "static_permittivity": 11.4, "mean_longitudinal_optical_phonon_meV": 49}, "masses_of_one_band_and_valley_in_HSE06": {"electron": {"density_of_states": 0.38, "harmonic_mean": 0.3}, "hole": {"density_of_states": 0.66, "harmonic_mean": 0.23}}}, "notes_on_the_results": {"notes_with_values_in_HSE06_unless_they_name_another_method": ["In the search for starts Os_Ga(-1) had another spin within 0.1 eV, so its spin is undecided.", "In this host bonds that should be equal can come out slightly unequal. "]}, "run_times": ["HSE06 relaxation and search for lower electronic states in our DFT code, 3 runs (216 atoms): 40 to 89 s each on one H100.", "HSE06 in our DFT code: both charges' relaxations, the points of both curves, and the searches for lower electronic states (216 atoms): 433 s on one H100.", "HSE06 relaxation of the perfect supercell, and band edges in the primitive cell, in our DFT code (216 atoms): 15 s on one H200.", "HSE06 electron–phonon couplings with the band edges in our DFT code (216 atoms): 402 s on one H100.", "DD-r²SCAN in our DFT code: both charges' relaxations, the points of both curves, and the searches for lower electronic states (216 atoms): 881 s on one H100.", "DD-r²SCAN relaxation of the perfect supercell, and band edges in the primitive cell, in our DFT code (216 atoms): 19 s on one H200.", "HISS in our DFT code: both charges' relaxations, the points of both curves, and the searches for lower electronic states (216 atoms): 532 s on one H100.", "HISS relaxation of the perfect supercell, and band edges in the primitive cell, in our DFT code (216 atoms): 50 s on one H200.", "r²SCAN in our DFT code: both charges' relaxations, the points of both curves, and the searches for lower electronic states (216 atoms): 4,871 s on 32 vCPUs (AMD EPYC 9755).", "r²SCAN relaxation of the perfect supercell, and band edges in the primitive cell, in our DFT code (216 atoms): 44 s on 32 vCPUs (AMD EPYC)."]}